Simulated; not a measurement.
{"formula": "La2PtAu2", "space_group": "C2/m", "property": "optical response and colour of a metal", "method": {"name": "r²SCAN", "program": "dft", "known_error": "In our tests on 21 metals, its reflectance near 633 nm missed the measured one by 4 percentage points in the median, but by 19 to 28 in copper, TiN and AuAl₂, and in an earlier test by 38 in VN."}, "notes": ["The spectrum is that of independent particles, without local fields or spin–orbit coupling. The free electrons' damping isn't calculated, but taken as 0.1 eV. The transitions between bands are smeared by 0.1 eV, and their lifetimes, which would smooth peaks and dips, are left out.", "A reflectance is a flat surface's at normal incidence, and the colour is that of its mirror reflection in daylight. They and ε are means over polarisations. The film is free-standing and has that mean ε, and the sunlight is AM1.5G. The sphere is far smaller than the wavelength, and a value for a range is a mean over photon energy. The dip is the lowest clear local minimum from 390 to 750 nm, and its place is only rough.", "r²SCAN puts the filled d bands of Au too high, so any transitions from them begin too low, in a true metal by some tenths of an eV. r²SCAN misplaces the f levels of La, so the transitions from or to them are unreliable.", "The lowest plasmon is taken as the first energy at which ε₁ rises through zero with an ε₂ under 2, or under 5 if that zero is sharp. The strongest peak of energy loss can lie far higher. Over 8 eV ε₁ often grazes zero, so the plasmon can be many eV wide, and another zero could have counted. Its energy hasn't been tested against measurement."], "structure": {"cell": {"a": 11.166, "b": 4.144, "c": 11.896, "beta": 113.01}, "sites": [["La", "4i", 0.0368, 0, 0.3498], ["La", "4i", 0.1873, 0, 0.1151], ["Pt", "4i", 0.294, 0, 0.6979], ["Au", "4i", 0.3647, 0, 0.4312], ["Au", "4i", 0.4589, 0, 0.108]], "relaxed_in": "r²SCAN", "starting_structure": "a calculated one from the Alexandria database"}, "values": {"unscreened_plasma_energy_of_free_electrons_eV": 3.12, "least_unscreened_plasma_energy_over_polarisations_eV": 2.62, "polarisation_of_plasmon_and_onset": "in the direction in which the crystal conducts best", "lowest_plasmon_eV": 11.73, "interband_onset_eV": null, "reflectance_percent": {"450 nm": 37, "550 nm": 42, "633 nm": 48, "650 nm": 50}, "permittivity_at_633_nm": {"ε1": -2.0, "ε2": 11}, "dip_in_reflectance": {"wavelength_nm": 470, "reflectance_percent": 36}, "interband_ε2": {"0.5 eV": 75, "0.75 eV": 49, "1 eV": 32, "1.25 eV": 24, "1.5 eV": 17, "2 eV": 11, "3 eV": 11, "5 eV": 7.0}, "plasmonic_quality_−ε1/ε2_at_633_nm": 0.18, "colour_CIELAB": {"L*": 71, "a*": 3, "b*": 6, "C*": 7}, "sunlight_absorbed_by_an_opaque_piece_percent": 45, "daylight_through_a_10_nm_film_percent": 40, "width_of_hyperbolic_range_eV": 0.0, "absorption_of_a_small_sphere_in_water_um2_per_um3": {"400 to 700 nm": 20, "700 to 1350 nm": 7.2}, "mean_interband_ε2_from_800_to_2500_nm": 36}, "ground_state": {"method": "r²SCAN", "program": "dft", "energy_above_hull_meV_per_atom": 28, "magnetic_order": "none"}, "notes_on_the_results": {"notes": ["The free electrons' plasma energy is 3.12 eV (3.7 along b, 3.0 nearly perpendicular to the ab plane and 2.6 at 5° from a). The plasmon is given for light polarised in the direction in which the crystal conducts best. That polarisation's ε₁ first rises through zero at 2.10 eV, but with an ε₂ of 12 that is too damped to count as a plasmon. The lowest zero that is sharp, or has little loss, is the plasmon at 11.73 eV.", "Up to 8 eV, the mean ε₂ of the transitions between bands has a local peak of 11 at 3.2 eV. For light polarised in the direction in which the crystal conducts best, the ε₂ of the transitions between bands is already over 1 at 0.3 eV, the lowest energy that is looked at, so no onset is given. A clear window, in which it stays under 1 just above the plasmon, is looked for only where the plasmon lies under 5 eV.", "At 633 nm, by axis, ε is −4.3 + 12i nearly perpendicular to the bc plane, −1.1 + 12i along b and −0.48 + 9.4i at 6° from c. Depending on the polarisation, the reflectance runs from 42 to 54%, a contrast of 12 points.", "The absorption of a small sphere of it in water has no strong, clear peak between 0.5 and 5 eV, but rises to 63 μm² per μm³ by 5 eV. The sphere's plasmon needs ε₁ near −3.5 and a small ε₂.", "From 3.20 eV to 4.64 eV, ε₁ is negative for one polarisation and positive for another, and that is the widest of several such stretches. But to count as hyperbolic it has to be larger in size than ε₂ in both, and no such range is 0.05 eV wide. Within that stretch it comes nearest at 4.12 eV, where ε is −1.4 + 8.0i at 56° from c and 2.2 + 13i at 33° from a."]}, "run_times": {"this_property": ["r²SCAN single point with independent-particle optics (10 atoms, 288 k-points, 144-point k-mesh for the optics, 209 bands, k·p interpolation between the k-points): 84 s on 16 vCPUs (Intel Xeon)."]}}